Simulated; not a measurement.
{"formula": "Ti2NbNi2", "space_group": "P4/mbm", "property": "magnetic ground state among collinear orders", "method": {"name": "r²SCAN", "program": "dft", "known_error": "On metals with no moment on V to Ni or in an f shell in our tests, it told rightly whether a magnet has a net moment or is an antiferromagnet in 4 of 7, gave moments to 7 of 18 that have no magnetic order, and made weak magnets' moments several times too large. Its competing phases and elements may have used any of our builds. Put on one zero, their energies agreed within 0.13 meV per atom in nine of ten, but about one magnetic run in fifty ended in another state."}, "notes": ["The moments are spins alone, and a site's is that within a sphere whose radius is about 0.4 of its atom's shortest bond.", "The polarisation is averaged over about 0.1 eV.", "Moments that are too large can reverse the polarisation's sign, as they do in iron.", "In our tests r²SCAN made most magnetic metals' net moments too large, a few by over half. A weak moment can be several times too large, and even a large one may not be real."], "caution": "Some of these results are doubtful; see the notes after them.", "structure": {"cell": {"a": 7.094, "c": 2.87}, "sites": [["Ti", "4g", 0.167, 0.667, 0], ["Nb", "2b", 0, 0, 0.5], ["Ni", "4h", 0.3742, 0.8742, 0.5]], "relaxed_in": "r²SCAN", "starting_structure": "a calculated one from the Alexandria database"}, "values": {"magnetic_order": "ferromagnetic", "kind_of_order_is_decided_in_this_method": true, "net_moment_μB_per_formula_unit": 0.81, "magnetisation_T": 0.13, "site_moments_μB": {"Ti": 0.05, "Nb": 0.31, "Ni": 0.13}, "spin_polarisation_at_fermi_level_percent": 14, "list_of_orders": [{"order": "parallel spins", "energy_meV_per_magnetic_atom": 0}, {"order": "spins opposed in none of the Nb–Nb pairs at 2.87 Å, half at 5.02 Å and all at 7.09 Å", "energy_meV_per_magnetic_atom": 7.2}, {"order": "spins opposed in none of the Nb–Nb pairs at 2.87 Å, all at 5.02 Å and none at 7.09 Å", "energy_meV_per_magnetic_atom": 7.8}, {"order": "spins opposed in none of the Nb–Nb pairs at 2.87 Å, half at 5.02 Å and half at 7.09 Å", "energy_meV_per_magnetic_atom": 8.1}, {"order": "spins opposed in all of the Nb–Nb pairs at 2.87 Å, none at 5.02 Å and none at 7.09 Å", "energy_meV_per_magnetic_atom": 30}]}, "ground_state": {"method": "r²SCAN", "program": "dft", "energy_above_hull_meV_per_atom": 95}, "notes_on_the_results": {"notes": ["By their coarse meshes of k-points, the list's energies can be several meV off.", "This is the lowest state found from ten collinear starts. The list's distances and energies, per Nb, are from rougher runs with fewer k-points, on the structure relaxed from parallel spins. With the full k-points, and relaxed only where that promised a gain, the best other state of short period lies 8.4 meV per Nb higher. An order that turns over less often, as with two layers up and two down, or unevenly, as with one spin in four, lies closer to parallel spins, at +7.5 meV per Nb with the full k-points, but isn't counted as the best other state. The list leaves out further states, from +16.5 up."]}}